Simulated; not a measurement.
{"reaction": "W(NtBu)2(NH2)2 → W(NtBu)2(NH2) + NH2", "what": "Loss of NH2 from diamidobis(tert-butylimido)tungsten as a radical, in the gas", "ligands": {"NtBu": "tert-butylimido", "NH2": "amido"}, "about": "Each species is calculated as one uncharged molecule in vacuum, in its lowest form found, whatever its form in a real solid, liquid or vapour. Molecules are chosen to fill series, and some have never been made.", "series": ["Loss of X from W(NtBu)2X2 as a radical, in the gas"], "method": {"program": "The DFT code, in Gaussian basis sets, with all electrons and scalar relativity (X2C).", "structures": "Shapes, conformers and spins were searched with the learned potential OrbMol-v2. The lowest few of each spin were then relaxed in PBE0-D3(BJ), which also gave the harmonic vibrations. That used x2c-TZVPPall on C and H, and the energies' basis on other atoms.", "energies": "Single points on those structures, each with a search for lower electronic states, in x2c-TZVPPall (quadruple zeta from K on) with added diffuse functions, and with no counterpoise correction. Open shells are unrestricted, and so is a singlet where that lowers it. Each species has the spin that is lowest in ωB97M-V, which is the main method. ωB97M(2) is a double hybrid. Its second-order term can fail badly for a partly filled d shell, above all in the first row.", "thermal_terms": "An ideal gas at 1 bar, of rigid rotors with PBE0-D3(BJ)'s unscaled harmonic vibrations. The entropy of modes under about 100 cm⁻¹ is damped by Grimme's formula. Only one conformer counts, so entropies and free energies of floppy molecules are rough. All the methods share these terms, and the spin–orbit shift.", "charges_and_bond_orders": "Intrinsic charges and spin populations come from the DFT code's own form of intrinsic atomic orbitals, and bond orders are Wiberg–Mayer indices in similar orbitals.", "spin_orbit_coupling": "Its shift is that of self-consistent two-component PBE0, in a triple-zeta basis with spin–orbit core potentials on heavy atoms. A light degenerate radical has its first-order lowering instead, and a free F, Cl or Br atom has its hydride's shift plus that lowering (an atom's from the DFT code's built-in PBE atom)."}, "check_against_measurements": "This reaction counts as unchecked, as the check had too few cases like it. On 30 measured transition metals' bond enthalpies (nearly all to F, Cl or methyl, and none of them to Zr or Hf), ωB97M-V is off by a mean of 18 kJ/mol (4.8%), and passes the marks that were set beforehand.", "check_of_the_search": "Of 139 random reactions that were searched again, with 2.5 times the effort and other random starts, 0 of 263 species and 2 of 32 saddles came out over 4 kJ/mol lower. The largest fall in a barrier was 41 kJ/mol (13%). The reaction enthalpies moved by a mean of 0.1 kJ/mol (0.04%). That leaves out 1 whose repeat hadn't ended.", "products_less_reactants": {"enthalpy_at_298_K_kJ_per_mol": {"ωB97M-V": 393.2, "PBE0-D3(BJ)": 392.7, "r²SCAN-D4": 387.6, "ωB97M(2)": 401.3}, "agreement": "The 4 values agree on its sign. They span 14 kJ/mol, or 3% of ωB97M-V's.", "no_value": {"CCSD(T)": "A run failed, or lacked memory."}, "its_parts_kJ_per_mol": {"ωB97M-V electronic energy": 407.0, "spin–orbit shift": -0.8, "PBE0-D3(BJ) zero-point energy": -17.2, "heating to 298 K": 4.2}, "PBE0-D3(BJ)_entropy_at_298_K_J_per_mol_K": 169, "ωB97M-V_Gibbs_energy_at_1_bar_kJ_per_mol": {"298 K": 343, "500 K": 309, "700 K": 276}, "D3(BJ)_dispersion's_part_of_PBE0's_value_kJ_per_mol": 9.9}, "the_broken_bond_in_PBE0-D3(BJ)": {"ligand": "NH2", "distances_Å": {"W–N": 1.96}, "bond_order": 0.94, "relaxed_force_constant_N_per_m": 375, "ligand's_intrinsic_charge_e": -0.32, "ligand's_Bader_charge_e": -0.51, "electronic_energy_to_part_the_unrelaxed_fragments_kJ_per_mol": 427, "their_relaxation_afterwards_kJ_per_mol": {"the rest": -17, "the ligand": -5}}, "ceilings_on_the_rate": {"method": "A rough ceiling, as no path was searched: the equilibrium constant, times the rate at which the two products would rejoin if every collision of hard spheres 5 Å across did so, and at most kT/h. A barrier to rejoining, a change of spin or the need to line up makes the real rate lower, perhaps by powers of ten. It's the forward rate alone, in the high-pressure limit, so a small molecule at a reactor's pressure can be far slower, and a surface far faster. The rates aren't checked against measurements, and an error of 10 kJ/mol changes one 8-fold at 300 °C. The methods share their entropies, whose error can be tenfold too, and isn't in the spread.", "200 °C": {"log10_of_the_rate_per_s": {"ωB97M-V": -24.6, "PBE0-D3(BJ)": -24.6, "r²SCAN-D4": -24.0, "ωB97M(2)": -25.5}, "spread_across_methods_in_powers_of_ten": 1.5, "in_ωB97M-V": {"set_by": "the products' parting", "ΔH_kJ_per_mol": 392, "log10_of_the_prefactor_of_exp(−ΔH/RT)_per_s": 18.6}}, "300 °C": {"log10_of_the_rate_per_s": {"ωB97M-V": -17.1, "PBE0-D3(BJ)": -17.1, "r²SCAN-D4": -16.6, "ωB97M(2)": -17.9}, "spread_across_methods_in_powers_of_ten": 1.3, "in_ωB97M-V": {"set_by": "the products' parting", "ΔH_kJ_per_mol": 391, "log10_of_the_prefactor_of_exp(−ΔH/RT)_per_s": 18.5}}, "400 °C": {"log10_of_the_rate_per_s": {"ωB97M-V": -11.9, "PBE0-D3(BJ)": -11.8, "r²SCAN-D4": -11.4, "ωB97M(2)": -12.5}, "spread_across_methods_in_powers_of_ten": 1.1, "in_ωB97M-V": {"set_by": "the products' parting", "ΔH_kJ_per_mol": 390, "log10_of_the_prefactor_of_exp(−ΔH/RT)_per_s": 18.4}}}, "species": [{"species": "W(NtBu)2(NH2)2", "name": "diamidobis(tert-butylimido)tungsten", "formula": "C8H22N4W", "spin": "singlet", "starts_relaxed": {"by the learned potential": 48, "by DFT, until clearly higher": 2}, "in_PBE0-D3(BJ)": {"bonds_to_the_centre": [{"ligand": "NtBu", "count": 2, "distances_Å": {"W–N": 1.751}, "bond_order": 1.83, "relaxed_force_constant_N_per_m": 746, "ligand's_intrinsic_charge_e": -0.44}, {"ligand": "NH2", "count": 2, "distances_Å": {"W–N": 1.959}, "bond_order": 0.94, "relaxed_force_constant_N_per_m": 377, "ligand's_intrinsic_charge_e": -0.32}], "angles_degrees": {"N–W–N": [107, 113, 116]}, "centre's_charge_e": {"intrinsic": 1.53, "Bader": 2.59}, "dipole_moment_D": 0.06, "highest_filled_level_eV": -6.27, "orbital_gap_eV": 5.86, "zero_point_energy_kJ_per_mol": 799.1, "entropy_at_298_K_J_per_mol_K": 584, "strongest_harmonic_infrared_bands_[cm⁻¹,km/mol]": [[380, 226], [670, 150], [1307, 495], [3047, 161], [3130, 155]], "atoms_Å": "W 0.000 0.000 0.000; C 2.754 -1.276 2.740; C 1.325 -0.734 2.762; C 1.275 0.561 3.571; C 0.385 -1.771 3.373; N 0.921 -0.468 1.414; H 3.429 -0.546 2.291; H 2.802 -2.194 2.151; H 3.100 -1.494 3.752; H 0.258 0.955 3.591; H 1.603 0.387 4.598; H 1.924 1.314 3.121; H 0.402 -2.691 2.786; H -0.638 -1.393 3.385; H 0.683 -2.006 4.398; C -3.253 2.387 0.255; C -2.802 1.095 0.936; C -2.549 1.350 2.419; C -3.871 0.016 0.767; N -1.600 0.646 0.302; H -2.486 3.156 0.359; H -3.425 2.215 -0.808; H -4.178 2.756 0.703; H -2.218 0.434 2.909; H -1.772 2.107 2.545; H -3.459 1.699 2.913; H -4.048 -0.181 -0.291; H -4.811 0.331 1.224; H -3.547 -0.913 1.239; N -0.240 -1.614 -1.084; H -1.054 -1.797 -1.646; H 0.351 -2.427 -1.025; N 1.017 1.405 -0.912; H 0.595 2.171 -1.409; H 2.006 1.551 -0.794"}}, {"species": "W(NtBu)2(NH2)", "name": "amidobis(tert-butylimido)tungsten", "formula": "C8H20N3W", "spin": "doublet", "⟨S²⟩_in_ωB97M-V": 0.758, "starts_relaxed": {"by the learned potential": 40, "by DFT, until clearly higher": 2}, "in_PBE0-D3(BJ)": {"bonds_to_the_centre": [{"ligand": "NtBu", "count": 2, "distances_Å": {"W–N": 1.752}, "bond_order": 1.87, "relaxed_force_constant_N_per_m": 737, "ligand's_intrinsic_charge_e": -0.44}, {"ligand": "NH2", "count": 1, "distances_Å": {"W–N": 1.957}, "bond_order": 0.98, "relaxed_force_constant_N_per_m": 365, "ligand's_intrinsic_charge_e": -0.33}], "angles_degrees": {"N–W–N": [117]}, "centre's_charge_e": {"intrinsic": 1.22, "Bader": 2.08}, "centre's_intrinsic_spin_population": 1.1, "dipole_moment_D": 1.12, "highest_filled_level_eV": -5.78, "orbital_gap_eV": 3.75, "zero_point_energy_kJ_per_mol": 731.4, "entropy_at_298_K_J_per_mol_K": 558, "strongest_harmonic_infrared_bands_[cm⁻¹,km/mol]": [[1300, 445], [1358, 103], [3047, 156], [3130, 160], [3135, 128]], "atoms_Å": "W 0.000 0.000 0.000; C 1.255 -2.547 -2.524; C 2.105 -1.525 -1.773; C 2.945 -0.716 -2.760; C 3.015 -2.237 -0.772; N 1.252 -0.626 -1.053; H 0.582 -2.042 -3.219; H 1.886 -3.236 -3.089; H 0.650 -3.124 -1.822; H 3.550 0.020 -2.228; H 2.299 -0.186 -3.461; H 3.610 -1.371 -3.326; H 2.419 -2.806 -0.058; H 3.612 -1.511 -0.219; H 3.690 -2.922 -1.290; C -2.626 -2.856 -0.220; C -1.821 -2.372 0.985; C -0.775 -3.418 1.367; C -2.753 -2.109 2.166; N -1.157 -1.151 0.636; H -3.155 -3.781 0.019; H -1.964 -3.039 -1.068; H -3.357 -2.102 -0.515; H -1.256 -4.357 1.650; H -0.106 -3.608 0.527; H -0.176 -3.066 2.209; H -3.489 -1.347 1.904; H -2.183 -1.754 3.026; H -3.282 -3.021 2.452; N 0.474 1.512 1.149; H 1.336 2.032 1.082; H 0.002 1.744 2.011"}}, {"species": "NH2", "name": "aminyl radical", "formula": "H2N", "smiles": "[NH2]", "spin": "doublet", "⟨S²⟩_in_ωB97M-V": 0.753}], "run_times": ["search over shapes, conformers and spins, with the learned potential OrbMol-v2, 3 runs (3 to 35 atoms): 13 to 742 s each on 4 vCPUs (AMD EPYC).", "PBE0-D3(BJ) relaxations and vibrations, in the DFT code, 2 runs (32 to 35 atoms): 733 to 1,279 s each on 16 vCPUs (AMD EPYC).", "single points in four functionals, with PBE0's charges and bond orders, in the DFT code, 2 runs (32 to 35 atoms): 297 to 308 s each on 16 vCPUs (AMD EPYC).", "PBE0-D3(BJ) relaxations and vibrations, in the DFT code (3 atoms): 11 s on 4 vCPUs (AMD EPYC).", "single points in four functionals, with PBE0's charges and bond orders, in the DFT code (3 atoms): 13 s on 4 vCPUs (AMD EPYC).", "PBE0 single points without and with spin–orbit coupling, in the DFT code, 2 runs (32 to 35 atoms): 29 to 119 s each on 16 vCPUs (AMD EPYC).", "CCSD(T) in a triple-zeta basis, and MP2 in a quadruple-zeta one, in the DFT code (35 atoms): 93 s on one H200.", "CCSD(T), not tried on CPUs once it had given no value on a GPU: 2 s on 4 vCPUs (AMD EPYC).", "PBE0 single points without and with spin–orbit coupling, in the DFT code (3 atoms): 6 s on 4 vCPUs (AMD EPYC).", "CCSD(T) in a triple-zeta basis, and MP2 in a quadruple-zeta one, in the DFT code (3 atoms): 6 s on 4 vCPUs (AMD EPYC).", "PBE0-D3(BJ) single points of the two unrelaxed fragments, in the DFT code (32 atoms): 53 s on 8 vCPUs (AMD EPYC)."]}